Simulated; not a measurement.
{"formula": "Sc6CuAg5", "space_group": "Immm", "property": "optical response and colour of a metal", "method": {"name": "r²SCAN", "program": "dft", "known_error": "In our tests on 21 metals, its reflectance near 633 nm missed the measured one by 4 percentage points in the median, but by 19 to 28 in copper, TiN and AuAl₂, and in an earlier test by 38 in VN."}, "notes": ["The spectrum is that of independent particles, without local fields or spin–orbit coupling. The free electrons' damping isn't calculated, but taken as 0.1 eV. The transitions between bands are smeared by 0.1 eV, and their lifetimes, which would smooth peaks and dips, are left out.", "A reflectance is a flat surface's at normal incidence, and the colour is that of its mirror reflection in daylight. They and ε are means over polarisations. The film is free-standing and has that mean ε, and the sunlight is AM1.5G. The sphere is far smaller than the wavelength, and a value for a range is a mean over photon energy. The dip is the lowest clear local minimum from 390 to 750 nm, and its place is only rough.", "r²SCAN puts the filled d bands of Ag too high, so any transitions from them begin too low, in a true metal by some tenths of an eV.", "The lowest plasmon is taken as the first energy at which ε₁ rises through zero with an ε₂ under 2, or under 5 if that zero is sharp. The strongest peak of energy loss can lie far higher. Over 8 eV ε₁ often grazes zero, so the plasmon can be many eV wide, and another zero could have counted. Its energy hasn't been tested against measurement."], "structure": {"cell": {"a": 4.781, "b": 6.797, "c": 14.352}, "sites": [["Sc", "4g", 0, 0.2396, 0], ["Sc", "8l", 0, 0.2554, 0.3377], ["Cu", "2b", 0, 0.5, 0.5], ["Ag", "2c", 0.5, 0.5, 0], ["Ag", "4i", 0, 0, 0.1716], ["Ag", "4j", 0.5, 0, 0.3325]], "relaxed_in": "r²SCAN", "starting_structure": "a calculated one from the Alexandria database"}, "values": {"unscreened_plasma_energy_of_free_electrons_eV": 4.81, "least_unscreened_plasma_energy_over_polarisations_eV": 4.71, "polarisation_of_plasmon_and_onset": "none, as they are those of the mean ε", "lowest_plasmon_eV": 11.32, "interband_onset_eV": null, "reflectance_percent": {"450 nm": 37, "550 nm": 32, "633 nm": 44, "650 nm": 47}, "permittivity_at_633_nm": {"ε1": -2.3, "ε2": 6.5}, "dip_in_reflectance": {"wavelength_nm": 520, "reflectance_percent": 31}, "interband_ε2": {"0.5 eV": 71, "0.75 eV": 19, "1 eV": 7.8, "1.25 eV": 7.9, "1.5 eV": 7.0, "2 eV": 6.1, "3 eV": 8.0, "5 eV": 6.2}, "plasmonic_quality_−ε1/ε2_at_633_nm": 0.35, "colour_CIELAB": {"L*": 66, "a*": 10, "b*": -2, "C*": 11}, "sunlight_absorbed_by_an_opaque_piece_percent": 41, "daylight_through_a_10_nm_film_percent": 53, "width_of_hyperbolic_range_eV": 0.0, "absorption_of_a_small_sphere_in_water_um2_per_um3": {"400 to 700 nm": 27, "700 to 1350 nm": 10}, "mean_interband_ε2_from_800_to_2500_nm": 16}, "ground_state": {"method": "r²SCAN", "program": "dft", "energy_above_hull_meV_per_atom": 8, "magnetic_order": "none"}, "notes_on_the_results": {"notes": ["The free electrons' plasma energy is 4.81 eV (4.7 along a, 5.0 along b and 4.8 along c). The mean ε₁ first rises through zero at 2.17 eV, but with an ε₂ of 6.2 that is too damped to count as a plasmon. The lowest zero that is sharp, or has little loss, is the plasmon at 11.32 eV. By axis, the lowest plasmons are: 4.04 eV (a zero at 2.17 eV is too damped) along a, none under 8 eV (a zero at 2.18 eV is too damped) along b and 4.05 eV (a zero at 2.16 eV is too damped) along c.", "Up to 8 eV, the mean ε₂ of the transitions between bands has local peaks of 8.7 at 2.7 eV and 12 at 6.4 eV. It is already over 1 at 0.3 eV, the lowest energy that is looked at, so no onset is given. A clear window, in which it stays under 1 just above the plasmon, is looked for only where the plasmon lies under 5 eV.", "Between 0.5 and 5 eV, a small sphere of it in water absorbs with its most prominent peak at 3.96 eV, where its cross-section for each volume is 65 μm² per μm³ and ε is −0.82 + 4.9i for the polarisation that absorbs most. The sphere's plasmon needs ε₁ near −3.5 and a small ε₂."]}, "run_times": {"this_property": ["r²SCAN single point with independent-particle optics (12 atoms, 243 k-points, 190 bands, k·p interpolation between the k-points): 3.2 min on 4 vCPUs (AMD EPYC)."]}}